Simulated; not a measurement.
{"formula": "YAgTe2O8", "space_group": "I-4", "property": "relaxed structure and formation energy", "method": {"name": "r²SCAN", "program": "our DFT code", "known_error": "On oxides and halides in our tests, it missed measured formation enthalpies by 0.07 eV per atom and volumes by 1% on average. Its competing phases and elements may have used any of our builds. Put on one zero, their energies agreed within 0.13 meV per atom in nine of ten, but about one magnetic run in fifty ended in another state."}, "notes": ["A learned potential took the relaxation's first steps, and DFT finished it. No distortion of lower symmetry was looked for, except any that an order of spins or orbitals brings, so the crystal may be unstable against one.", "The values with spin–orbit coupling rest on a further run, with no atom moved. All the others leave it out. In our tests on six compounds, our DFT code and VASP differed by 0.01 eV per atom on average in the coupling's effect on the formation energy.", "The hull is built from a list of measured and predicted phases of these elements, in the same method. Most of those were relaxed by a learned potential and then loosely by DFT, which in a few left the potential's cell as it was.", "In our tests the cohesive energies of 22 transition metals missed by 0.4 eV per atom on average, and a compound carries its elements' errors in proportion.", "A label such as Te1 counts that element's sites, in the structure's order.", "Our list of phases has no other structure of this formula, so none was compared.", "r²SCAN puts Cu's and Ag's filled d levels too high, so such a compound's gap is typically 0.8 to 1.5 eV too narrow, and can close."], "values": {"formation_energy_eV_per_atom": -1.479, "energy_above_hull_meV_per_atom": 75, "cohesive_energy_eV_per_atom": 4.33, "band_gap_eV": 0.9, "gap_is_direct": false, "least_direct_gap_eV": 1.25, "density_g_per_cm3": 6.09, "volume_Å3_per_atom": 13.17, "magnetic_order": "none", "formation_energy_with_spin_orbit_eV_per_atom": -1.468, "band_gap_with_spin_orbit_eV": 0.82, "least_direct_gap_with_spin_orbit_eV": 1.09, "dimensions_of_bonding": 3, "is_polar": false, "nearest_neighbours_Å": {"Te–O": 1.83, "Y–O": 2.36, "Ag–O": 2.47}, "neighbours": {"Ag": "8 O (4 at 2.47 and 4 at 2.53 Å) [AgO₈ triangular dodecahedron]", "Y": "8 O (4 at 2.36 and 4 at 2.42 Å) [YO₈ triangular dodecahedron]", "Te1": "4 O at 1.84 Å [TeO₄ tetrahedron]", "Te2": "4 O at 1.83 Å [TeO₄ tetrahedron, angles 105 to 120°]", "O1": "1 Te at 1.84 Å, 1 Y at 2.42 Å and 1 Ag at 2.47 Å", "O2": "1 Te at 1.83 Å, 1 Y at 2.36 Å and 1 Ag at 2.53 Å"}, "shortest_distances_of_other_pairs_Å": {"Ag–Y": 3.88}, "lowest_mixture_of_other_formulas": [{"formula": "Ag2Te2O7", "space_group": "Imma", "share_of_atoms": 0.458, "formation_energy_eV_per_atom": -0.772, "structure_is_from": "the Materials Project"}, {"formula": "Y2TeO6", "space_group": "P2_12_12_1", "share_of_atoms": 0.375, "formation_energy_eV_per_atom": -2.789, "structure_is_from": "the Materials Project"}, {"formula": "TeO3", "space_group": "R-3c", "share_of_atoms": 0.167, "formation_energy_eV_per_atom": -0.932, "structure_is_from": "the Materials Project"}], "energy_above_that_mixture_meV_per_atom": 75}, "structure": {"cell": {"a": 5.269, "c": 11.385}, "sites": [["Ag", "2a", 0, 0, 0], ["Y", "2c", 0, 0.5, 0.25], ["Te", "2b", 0, 0, 0.5], ["Te", "2d", 0, 0.5, 0.75], ["O", "8g", 0.1568, 0.2462, 0.4113], ["O", "8g", 0.1779, 0.7422, 0.831]], "relaxed_in": "r²SCAN", "before_relaxation": {"source": "a calculated one from the Alexandria database", "space_group": "I-4", "cell": {"a": 5.33, "c": 11.537}, "sites": [["Ag", "2a", 0, 0, 0], ["Y", "2c", 0, 0.5, 0.25], ["Te", "2b", 0, 0, 0.5], ["Te", "2d", 0, 0.5, 0.75], ["O", "8g", 0.1586, 0.2482, 0.4118], ["O", "8g", 0.1806, 0.7421, 0.8311]]}}, "notes_on_the_results": {"notes": ["Through its 8 O, Ag shares edges with 4 Y, and corners with 8 Te. Through its 8 O, Y shares edges with 4 Ag, and corners with 8 Te. Through its 4 O, each Te shares corners with 4 Ag and 4 Y.", "The formation energy is relative to fcc Ag, hcp Y (ferromagnetic in r²SCAN, unlike the real metal; the moments lower that metal by about 40 meV per Y atom), trigonal Te and O₂ molecules.", "No moments survive from a start with parallel spins.", "The band gap is indirect, from a point near k = (0.09, 0.45, 0) to Γ. The least direct gap lies at Γ. Here k is in the reciprocal axes of the conventional cell."]}, "run_times": {"relaxation_and_ground_state": ["The learned potential PET-MAD, first guess at the structure, which DFT may not use (12 atoms): 10 s on 4 vCPUs (AMD EPYC).", "Our DFT code, r²SCAN single point, 4 runs (12 atoms): from 8 s (75 k-points) to 19 s (256 k-points) on 4 vCPUs (AMD EPYC), summing to 57 s.", "Our DFT code, r²SCAN relaxation (12 atoms, 128 k-points, 5 steps): 8 s on 16 vCPUs (AMD EPYC).", "Our DFT code, r²SCAN single point with band energies (12 atoms, 144 k-points, bands at 127 k-points): 10 s on 16 vCPUs (AMD EPYC).", "Our DFT code, r²SCAN single point with band energies, 2 runs (12 atoms, 144 k-points): 13 s (bands at 15 k-points) and 14 s (bands at 21 k-points) on 4 vCPUs (AMD EPYC).", "Our DFT code, r²SCAN+SOC single point with band energies (12 atoms, 75 k-points, bands at 10 k-points): 11 s on 16 vCPUs (AMD EPYC).", "Together these used 14 vCPU-minutes."]}}